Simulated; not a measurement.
{"formula": "MoFe3Ir12", "space_group": "P4/mmm", "property": "orbital make-up of the electronic states", "method": {"name": "r²SCAN, with Löwdin's projections of the states", "program": "our DFT code", "known_error": "In our tests on 61 crystals, our DFT code and VASP agreed within 0.05 eV on a centre and 1 point on a share nine times in ten, but another choice of orbitals often changes a share by 10 to 60% of itself, and typically moves a centre by 0.1 eV, or by 0.3 for an early metal's d and 0.7 for a metal's p."}, "notes": ["Our DFT code projects the states on free atoms' orbitals, made orthogonal by Löwdin's method, and our own script averages over energy, so counts and shares are approximate.", "A shell's centre is the mean energy of the middle 80% of its filled states, over all its element's atoms, and its marks are the means around their 10% and 90% points. Its count includes its share of the bonds, so a formally empty shell has one too.", "Energies are from the Fermi level, and states are counted down to −12 eV, or −17 for Mo 4d. A shell may have gaps between its marks, so its centre is a mean and needn't be a level. Weight in a distant band can pull a mark far out, and the centre too.", "Densities of states are of both spins, and are converged to about 5%, except beside narrow peaks and in dips. Those at the Fermi level are averaged over about 0.1 eV, so beside a steep edge they take in its tail.", "The rest of the states lies in shells that aren't named, such as most elements' outer s, or in no orbital, as between the atoms. Most metals' empty p shells aren't projected on, so their neighbours' counts and shares take in part of that weight.", "These states are calculated without spin–orbit coupling, which would split Ir 5d.", "The remaining notes are on the crystal's structure and ground state.", "r²SCAN puts the magnetic metals Cr, Fe and Co too low in energy beside many of their compounds, so one that has been made can seem unstable, most of all where that element is among its competing phases.", "r²SCAN can give a metal moments that are too large, or that the real one lacks, and can choose the wrong order."], "caution": "The crystal's structure or ground state is in some doubt; see the notes after the results.", "structure": {"cell": {"a": 3.819, "c": 15.321}, "sites": [["Mo", "1a", 0, 0, 0], ["Fe", "1b", 0, 0, 0.5], ["Fe", "2g", 0, 0, 0.2547], ["Ir", "1c", 0.5, 0.5, 0], ["Ir", "1d", 0.5, 0.5, 0.5], ["Ir", "2h", 0.5, 0.5, 0.2507], ["Ir", "4i", 0, 0.5, 0.125], ["Ir", "4i", 0, 0.5, 0.3759]], "relaxed_in": "r²SCAN", "starting_structure": "a calculated one from the Alexandria database"}, "values": {"filled_shells": {"Mo 4d": {"electrons_per_atom": 5.1, "centre_eV": -3.8, "lower_mark_eV": -6.8, "upper_mark_eV": -1.0}, "Fe 3d": {"electrons_per_atom": 6.5, "centre_eV": -3.6, "lower_mark_eV": -5.9, "upper_mark_eV": -1.0}, "Ir 5d": {"electrons_per_atom": 7.9, "centre_eV": -3.54, "lower_mark_eV": -6.4, "upper_mark_eV": -0.8}}, "states_at_the_fermi_level_per_eV_per_atom": 0.78, "mean_states_per_eV_per_atom_in_ranges_from_the_fermi_level": {"−1.5 to 0 eV": 1.06, "−0.3 to 0 eV": 0.93, "0 to 0.3 eV": 0.66, "0 to 1.5 eV": 0.86}, "shares_at_the_fermi_level_percent": {"Ir 5d": 70, "Fe 3d": 14, "Mo 4d": 5, "the rest": 11}, "states_at_the_fermi_level_per_eV_per_atom_of_its_element": {"Mo 4d": 0.65, "Fe 3d": 0.56, "Ir 5d": 0.73}}, "ground_state": {"method": "r²SCAN", "program": "our DFT code", "energy_above_hull_meV_per_atom": 15, "magnetic_order": "antiferromagnetic", "kind_of_order_is_decided_in_this_method": false}, "notes_on_the_results": {"notes": ["Within 1.5 eV of the Fermi level the density of states, per eV and atom and averaged over about 0.1 eV, is highest (1.47) at +1.45 eV. Within 1.5 eV of the Fermi level it is lowest (0.53) at +0.65 eV.", "The remaining notes are on the crystal's structure and ground state.", "The magnetic order is undecided, since the lowest states are too close to rank with confidence.", "In its magnetic order, a distortion strains the crystal by up to 0.3%, which is averaged out in the structure that is given."]}, "run_times": {"this_property": ["Our DFT code, r²SCAN single point with density of states (32 atoms, 225 k-points, 1,377-point k-mesh for the density of states, spin-polarised): 3.5 min on 16 vCPUs (AMD EPYC)."]}}